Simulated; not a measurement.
{"formula": "Ag2InAsS4", "space_group": "P1", "property": "electronic permittivity and Born charges", "method": {"name": "HSE06 perturbation theory, with the ions held, on the structure from r²SCAN", "program": "dft", "known_error": "In our tests of HSE06 on 19 crystals without moments, the electronic permittivity was typically 2% from the measured one, and at worst 35% too low."}, "notes": ["The indices and the reflectance, at normal incidence, hold well below the gap and above the vibrations, and the polarisability is by Clausius and Mossotti's relation. A single permittivity is a mean over directions, and the single index and the reflectance follow from the mean electronic permittivity. The principal indices are listed lowest first, and the birefringence is their spread.", "Tensors have x along a and y in the plane of a and b, and a Born tensor is that of the atom at its site's listed position, with a row for each direction of the field. An element's sites are numbered in the structure's order.", "The structure's stability wasn't tested in HSE06.", "The remaining notes are on the crystal's structure and ground state.", "r²SCAN puts Cu's and Ag's filled d levels too high, so such a compound's gap is typically 0.6 to 1.1 eV too narrow, and can close."], "caution": "Some of these results are doubtful; see the notes after them.", "structure": {"cell": {"a": 4.104, "b": 6.75, "c": 6.445, "alpha": 82.16, "beta": 72.65, "gamma": 92.71}, "sites": [["Ag", "1a", 0, 0, 0], ["Ag", "1a", 0.2006, 0.7935, 0.5744], ["In", "1a", 0.501, 0.4928, 0.0589], ["As", "1a", 0.7913, 0.2636, 0.5277], ["S", "1a", 0.2399, 0.1362, 0.2927], ["S", "1a", 0.5733, 0.8304, 0.8388], ["S", "1a", 0.8697, 0.5737, 0.3101], ["S", "1a", 1.0244, 0.3683, 0.7815]], "relaxed_in": "r²SCAN", "starting_structure": "a calculated one from the Alexandria database"}, "values": {"electronic_permittivity": 8.28, "refractive_index": 2.88, "principal_refractive_indices": [2.804, 2.858, 2.966], "birefringence": 0.162, "reflectance_below_the_gap": 0.234, "electronic_polarisability_Å3_per_formula_unit": 28.4, "electronic_permittivity_tensor": [[7.96, -0.15, 0.23], [-0.15, 8.22, -0.18], [0.23, -0.18, 8.65]], "born_charges_e": [{"site": "Ag1", "mean": 1.23, "tensor": [[1.35, -0.04, 0.21], [-0.08, 1.28, 0.22], [0.16, 0.14, 1.07]]}, {"site": "Ag2", "mean": 1.4, "tensor": [[1.49, -0.04, 0.08], [0.03, 1.42, -0.09], [0, 0.1, 1.29]]}, {"site": "In", "mean": 3.7, "tensor": [[3.73, 0.18, -0.06], [-0.12, 3.16, -0.35], [-0.28, -0.17, 4.2]]}, {"site": "As", "mean": 2.54, "tensor": [[2.28, -0.18, 0.21], [-0.11, 2.15, 0.22], [0.43, 0.15, 3.2]]}, {"site": "S1", "mean": -1.97, "tensor": [[-1.96, 0.03, 0.48], [0.27, -1.76, -0.16], [0.53, 0.01, -2.18]]}, {"site": "S2", "mean": -2.4, "tensor": [[-2.41, 0.06, -0.12], [0.17, -2.61, 0.4], [0.15, 0.17, -2.17]]}, {"site": "S3", "mean": -2.0, "tensor": [[-2.06, 0.22, -0.29], [-0.11, -1.67, 0.53], [-0.2, 0.48, -2.25]]}, {"site": "S4", "mean": -2.52, "tensor": [[-2.41, -0.24, -0.51], [-0.05, -1.98, -0.78], [-0.78, -0.89, -3.17]]}]}, "ground_state": {"method": "r²SCAN", "program": "dft", "energy_above_hull_meV_per_atom": 67, "magnetic_order": "none"}, "notes_on_the_results": {"notes": ["Where the gap without exact exchange is narrow or closed, as it is here, HSE06's electronic permittivity can be far off.", "The remaining notes are on the crystal's structure and ground state.", "The crystal's relaxation moved far from the starting structure."]}, "run_times": {"this_property": ["HSE06 single point (8 atoms, 60 k-points): 33 s on 16 vCPUs (Intel Xeon).", "HSE06 DFPT permittivity and Born charges with their ground state (8 atoms, 60 k-points, further k-points of its own for the field's response): 7.4 min on 16 vCPUs (Intel Xeon).", "Together these used 2.1 vCPU-hours."]}}